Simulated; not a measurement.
{"formula": "Ir2MnAl", "space_group": "P4/mmm", "property": "magnetic moments under pressure", "method": {"name": "r²SCAN, from cells of slightly less and more volume with the shape and atoms relaxed, at 0 K", "program": "dft", "known_error": "In our tests of r²SCAN on three strongly magnetic metals, the net moment's fall with pressure was within 12% of the measured one in two of them, but three times too small in YFe₂, and in 29 crystals whose d ln m/d ln V was 1 or more, another meta-GGA found no magnetic order in half, and typically differed by a factor of two in the rest."}, "notes": ["The values leave out spin–orbit coupling.", "The remaining notes are on the crystal's structure and ground state.", "A non-collinear magnetic order, of which none was calculated, may be lower.", "r²SCAN can give a metal moments that are too large, or that the real one lacks, and can choose the wrong order."], "caution": "The crystal's structure or ground state is in some doubt; see the notes after the results.", "values": {"log_moment_slope_with_log_volume": 0.5, "hydrostatic_bulk_modulus_GPa": 231}, "structure": {"cell": {"a": 2.996, "c": 6.12}, "sites": [["Ir", "2g", 0, 0, 0.2591], ["Mn", "1c", 0.5, 0.5, 0], ["Al", "1d", 0.5, 0.5, 0.5]], "relaxed_in": "r²SCAN", "starting_structure": "a calculated one from the Open Quantum Materials Database"}, "ground_state": {"method": "r²SCAN", "program": "dft", "energy_above_hull_meV_per_atom": 26, "magnetic_order": "antiferromagnetic"}, "notes_on_the_results": {"notes": ["With 2% less and more volume (steps of 0.02 in ln V), and the shape and atoms relaxed, in the same magnetic order, the pressure changes by +4.83 and −4.39 GPa, which is a bulk modulus of 231 GPa. Each 1% of volume changes a by 0.33% and c by 0.34%.", "The integral of the spin density's size, which is 1.12 μB per atom, changes by −1.01% when squeezed and by +1.00% when stretched, so d ln m/d ln V is 0.50.", "The remaining notes are on the crystal's structure and ground state.", "Another structure of this formula, one from the Materials Project in space group Fm-3m, lies 8 meV per atom below the crystal.", "In its magnetic order, a distortion shifts atoms by up to 0.02 Å, which is averaged out in the structure that is given."]}, "run_times": {"this_property": ["r²SCAN relaxation in a fixed cell, 8 runs (16 atoms, 384 k-points, spin-polarised): from 34 s (2 steps) to 78 s (3 steps) on 16 vCPUs, summing to 7.0 min."]}}